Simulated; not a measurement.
{"formula": "BaInGaF6", "space_group": "P3m1", "property": "band gap under pressure", "method": {"name": "r²SCAN, from cells of slightly less and more volume with the shape and atoms relaxed, at 0 K", "program": "dft", "known_error": "In our tests of r²SCAN on nine mostly stiff crystals without moments, the gap's dE/d ln V was on average 1.0 eV from the measured one and its dE/dP 7 meV per GPa, though a soft crystal's error per GPa can be many times that."}, "notes": ["The remaining notes are on the crystal's structure and ground state.", "The gap of a halide in r²SCAN is typically 25 to 35% too narrow, by our tests."], "caution": "Some of these results are doubtful; see the notes after them.", "structure": {"cell": {"a": 5.736, "c": 4.709}, "sites": [["Ba", "1a", 0, 0, 0], ["In", "1b", "1/3", "2/3", 0.4682], ["Ga", "1c", "2/3", "1/3", 0.6732], ["F", "3d", 0.5093, 0.4907, 0.9032], ["F", "3d", 0.8302, 0.1698, 0.4653]], "relaxed_in": "r²SCAN", "starting_structure": "a calculated one from the Alexandria database"}, "values": {"gap_slope_with_pressure_meV_per_GPa": null, "gap_slope_with_log_volume_eV": null, "least_direct_gap_slope_with_log_volume_eV": 0.02, "hydrostatic_bulk_modulus_GPa": 44.1}, "ground_state": {"method": "r²SCAN", "program": "dft", "energy_above_hull_meV_per_atom": 43, "band_gap_eV": 4.15, "magnetic_order": "none"}, "notes_on_the_results": {"notes": ["With 2% less and more volume (steps of 0.02 in ln V), and the shape and atoms relaxed, the pressure changes by +0.96 and −0.81 GPa, which is a bulk modulus of 44.1 GPa. Each 1% of volume changes a by 0.19% and c by 0.61%.", "The r²SCAN gap changes by +5 meV when squeezed and by −19 meV when stretched. Those make no single slope, as the bottom of the conduction bands moves to another k-point when squeezed. The squeezed side alone gives a dE/d ln V of −0.26 eV and the stretched side −0.95, and neither counts as a result.", "The least direct gap changes by −4 meV when squeezed and by −3 meV when stretched, so its dE/d ln V is 0.02 eV and its dE/dP is −0.3 meV per GPa. The two sides differ, so that slope is rough.", "A slope of under 1 eV in the volume is within the method's error, so even its sign is unsure."]}, "run_times": {"this_property": ["r²SCAN relaxation in a fixed cell, 5 runs (9 atoms, 384 k-points): from 7 s (3 steps) to 13 s (5 steps) on 16 vCPUs (AMD EPYC), summing to 46 s.", "r²SCAN single point with band energies, 3 runs (9 atoms, 80 k-points): from 11 s (bands at 52 k-points) to 14 s (bands at 59 k-points) on 4 vCPUs (AMD EPYC), summing to 38 s.", "Together these used 15 vCPU-minutes."]}}